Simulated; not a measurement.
{"material": "amorphous SiO₂/largely crystalline HfO₂ with an oxide layer of 75% W and 25% Mo", "family": "dipole layers between amorphous silica and largely crystalline hafnia", "design": {"dopant": "W", "codopant": "Mo", "share": 25}, "added_cations_1e14_per_cm2": {"Mo": 1.81, "W": 5.44}, "method": "Learned potentials made this structure. NEP89 quenched the two films, and PET-MAD relaxed them, and then, with every mass set to 25 u, melted the middle of the stack at 5000 K, held it at 3200 K for 4.5 ps, cooled it to 1400 K in 9 ps and then to 100 K, and relaxed it. r²SCAN at 500 eV (PAW, Γ point, dipole correction) then relaxed it for up to 12 steps, towards 0.12 eV/Å. Atoms tagged 0 stayed where the potentials put them, and those tagged 2 moved as one body. The undoped stacks' and crystalline oxides' values were calculated beforehand in the DFT code, with the same PAW files. A threshold shift is the vacuum step of a blank, which is the same stack with a layer of HfO₂, less this stack's.", "check_against_measurements": "This method missed its check: for six elements, differences between mean shifts were 0.32 V off, where 0.25 was allowed and predicting no change gives 0.44. That supports a large change's direction, and not its size. The other quantities are unchecked. No measured shift was compared for Mo. No measured shift was compared for W.", "limits": "There is no silicon channel, gate metal or fixed charge, and the layer was put at the interface by hand. The potentials have no explicit long-range electrostatics. PET-MAD's energies favour large dipoles more than r²SCAN's do, so it probably exaggerates differences between layers. The slab's free faces can set its gap. The melt's height is fixed by an assumed volume for each oxide, which the added thickness mostly repeats.", "note": "This is one small glass. Its step scatters from glass to glass by 0.6 to 1.2 V, depending on the layer, so only the mean of many is a prediction. A state's shares are as the DFT code divides it among the atoms, and another division would give other shares.", "zero_of_the_shifts": "The blank only adds HfO₂ to HfO₂, which should shift nothing, yet its vacuum step lies 0.26 ± 0.05 V from that of the stack with no layer, for an unknown cause. So the zero of these shifts is unsure by about that much, and those from the blank were mostly more negative than the measured ones. This layer's mean shift is negative from the blank and positive from the stack with no layer, so the calculation doesn't show which way it moves a threshold.", "threshold_shift_of_all_cells_V": {"mean": -0.197, "standard_error": 0.074, "cells": 125, "mean_from_the_stack_with_no_layer": 0.069}, "r2SCAN": {"vacuum_step_hafnia_less_silica_eV": -1.472, "slab_gap_eV": 2.015, "highest_filled_state_shares": {"Si": 0.0, "O": 0.95, "Hf": 0.04, "W": 0.01, "Mo": 0.0}, "lowest_empty_state_shares": {"Si": 0.01, "O": 0.33, "Hf": 0.01, "W": 0.0, "Mo": 0.64}, "threshold_shift_V": 0.068, "largest_force_left_eV_per_angstrom": 0.106, "dopants": {"Mo": {"effective_coordination_number": 4.01, "oxygen_bond_angstrom": 1.806, "share_of_its_oxygens_on_Si": 0.25, "share_of_its_oxygens_on_Hf": 0.38}, "W": {"effective_coordination_number": 4.19, "oxygen_bond_angstrom": 1.813, "share_of_its_oxygens_on_Si": 0.0, "share_of_its_oxygens_on_Hf": 0.78}}, "Si_O_Si_bridges": 45, "oxygens_on_one_Si": 6, "O_O_bonds": 0}, "structure_from_the_learned_potentials": {"cell_angstrom": [10.5, 10.5, 31.0], "elements": "Si O Si O O Si Si O Si O O O O Si O Si O O O O Si O Si O O Si Si Si O O O O Si O O Si O O O Si O O O Si O Si O O O O O O O Si Si O O O O O O O Si Si Si O Si O O Si O O O Hf O O O Hf Hf O Hf O O O O O O O O O O Hf O O O Hf O O O Hf O O O O O Hf O O O Hf O Hf O Hf Hf O Hf O O O O O Hf Hf O Hf Hf O O O Hf O Hf Hf O O Hf O O O Hf O Hf Hf W W O O O O O O O O W O W O Mo Mo O O O O O W O O O O O O O W O O", "tags": "00001100011011111111101000011110101011010100110101001100111000000000110012211121221212212221111111212211222122122122121112221111221221122122211111111111111111111111111111111111", "positions_angstrom": [[4.75, 7.036, 8.805], [2.42, 5.132, 6.059], [0.911, 1.338, 6.324], [9.968, 1.146, 5.555], [8.108, 8.497, 11.587], [7.375, 5.682, 9.484], [4.015, 5.354, 6.436], [6.361, 6.863, 9.015], [9.177, 10.267, 5.988], [2.037, 8.773, 9.702], [5.592, 0.689, 12.014], [8.077, 5.046, 8.157], [3.037, 4.403, 10.378], [4.201, 0.77, 11.176], [6.438, 4.672, 10.343], [9.252, 7.526, 11.013], [0.43, 4.243, 10.506], [10.063, 8.078, 9.746], [4.512, 0.878, 9.581], [1.463, 6.264, 9.212], [1.679, 4.699, 9.561], [4.184, 5.686, 8.045], [3.057, 8.448, 10.915], [8.884, 2.545, 8.269], [4.571, 6.675, 5.648], [6.017, 2.934, 6.411], [1.333, 4.062, 6.652], [6.979, 1.338, 11.531], [10.257, 7.483, 12.345], [4.981, 8.152, 17.404], [3.501, 9.875, 11.48], [9.097, 10.41, 7.628], [0.345, 3.869, 12.102], [2.568, 8.235, 5.667], [3.313, 2.034, 11.638], [8.727, 3.839, 7.296], [6.447, 8.87, 19.707], [7.052, 1.209, 9.907], [7.56, 3.459, 6.207], [8.488, 5.423, 13.701], [10.188, 4.301, 6.659], [7.026, 2.846, 12.051], [1.618, 2.688, 5.818], [0.97, 7.788, 9.02], [8.413, 7.05, 14.159], [9.886, 0.883, 11.685], [4.386, 8.223, 7.744], [10.375, 2.324, 12.194], [6.209, 0.022, 7.663], [9.897, 0.803, 10.07], [0.701, 8.116, 7.485], [10.209, 9.089, 5.467], [8.302, 0.648, 12.159], [3.253, 3.658, 11.804], [6.171, 10.5, 6.033], [0.667, 1.459, 7.923], [8.556, 6.161, 10.49], [4.704, 4.17, 12.314], [4.161, 7.444, 10.263], [5.818, 1.536, 5.572], [7.659, 10.104, 5.457], [1.819, 3.884, 8.174], [4.148, 8.184, 6.122], [5.887, 1.155, 8.773], [1.2, 8.951, 6.181], [4.926, 4.071, 6.019], [9.696, 1.158, 8.513], [5.078, 9.391, 5.532], [9.763, 4.804, 12.87], [6.274, 4.266, 11.909], [1.77, 10.483, 6.193], [5.759, 2.565, 7.982], [1.461, 0.619, 21.917], [4.3, 2.413, 25.118], [0.299, 9.416, 23.53], [0.699, 6.194, 19.5], [4.046, 0.476, 21.522], [5.277, 9.268, 21.431], [6.966, 7.663, 24.015], [3.732, 8.95, 19.673], [4.302, 5.911, 25.117], [3.156, 0.663, 25.54], [6.886, 7.742, 21.876], [5.598, 7.661, 25.488], [9.777, 0.994, 20.589], [0.302, 5.915, 23.53], [5.55, 9.415, 23.532], [2.219, 7.861, 17.575], [0.347, 4.162, 25.485], [8.076, 2.413, 23.727], [8.078, 5.913, 23.725], [8.83, 9.116, 13.324], [4.32, 7.617, 21.864], [1.058, 9.995, 19.619], [1.544, 4.271, 21.87], [2.948, 0.41, 19.769], [6.649, 3.231, 16.837], [7.5, 8.416, 16.376], [8.406, 4.163, 25.538], [0.235, 5.82, 21.478], [5.547, 2.414, 23.531], [3.158, 7.664, 25.539], [1.054, 7.684, 21.806], [8.842, 6.236, 20.972], [0.296, 2.412, 23.527], [9.551, 2.412, 25.114], [3.155, 4.164, 25.542], [9.106, 8.887, 20.399], [5.597, 4.162, 25.487], [9.554, 9.412, 25.118], [4.632, 4.235, 15.145], [9.551, 5.912, 25.115], [0.35, 0.664, 25.487], [3.252, 4.165, 19.199], [1.714, 4.163, 24.014], [2.828, 9.414, 23.728], [8.284, 6.57, 16.236], [5.55, 5.912, 23.53], [0.978, 0.823, 15.428], [6.513, 5.968, 19.946], [6.72, 4.165, 21.925], [8.408, 0.665, 25.542], [4.302, 9.413, 25.117], [6.964, 0.663, 24.016], [4.849, 1.172, 19.395], [0.261, 9.5, 21.391], [5.096, 5.855, 21.427], [6.883, 2.71, 19.78], [2.825, 2.414, 23.729], [2.829, 5.912, 23.728], [0.65, 2.449, 21.347], [5.598, 0.665, 25.489], [1.714, 0.662, 24.013], [6.235, 1.706, 18.044], [6.645, 0.573, 21.887], [8.076, 9.413, 23.734], [1.716, 7.663, 24.014], [8.022, 0.594, 18.35], [8.407, 7.66, 25.541], [0.349, 7.664, 25.486], [6.964, 4.163, 24.014], [7.308, 10.031, 14.345], [7.886, 4.379, 20.313], [5.506, 2.088, 21.292], [9.778, 0.453, 18.742], [0.138, 5.284, 18.074], [1.528, 4.199, 17.892], [2.537, 0.102, 17.496], [1.38, 6.382, 14.392], [4.996, 8.603, 14.74], [10.47, 10.14, 12.503], [2.27, 8.947, 14.922], [6.435, 5.914, 16.602], [9.094, 4.477, 18.435], [5.295, 4.513, 16.674], [9.698, 3.854, 21.042], [6.194, 9.411, 15.645], [4.34, 3.918, 20.915], [1.412, 9.958, 16.285], [1.218, 7.882, 13.702], [8.49, 4.844, 15.198], [10.429, 1.878, 18.107], [2.405, 7.753, 12.234], [10.341, 6.334, 16.686], [5.655, 0.365, 16.623], [3.701, 7.515, 18.391], [3.593, 6.135, 19.882], [7.097, 5.24, 12.884], [10.343, 8.713, 14.7], [10.345, 9.742, 17.379], [2.16, 2.384, 19.926], [3.95, 5.611, 17.593], [1.892, 3.982, 12.661], [7.752, 7.671, 20.035], [4.51, 3.23, 18.006], [8.338, 7.134, 18.428]]}, "structure_after_r2SCAN": {"cell_angstrom": [10.5, 10.5, 31.0], "elements": "Si O Si O O Si Si O Si O O O O Si O Si O O O O Si O Si O O Si Si Si O O O O Si O O Si O O O Si O O O Si O Si O O O O O O O Si Si O O O O O O O Si Si Si O Si O O Si O O O Hf O O O Hf Hf O Hf O O O O O O O O O O Hf O O O Hf O O O Hf O O O O O Hf O O O Hf O Hf O Hf Hf O Hf O O O O O Hf Hf O Hf Hf O O O Hf O Hf Hf O O Hf O O O Hf O Hf Hf W W O O O O O O O O W O W O Mo Mo O O O O O W O O O O O O O W O O", "tags": "00001100011011111111101000011110101011010100110101001100111000000000110012211121221212212221111111212211222122122122121112221111221221122122211111111111111111111111111111111111", "positions_angstrom": [[4.75, 7.036, 8.805], [2.42, 5.132, 6.059], [0.911, 1.338, 6.324], [9.968, 1.146, 5.555], [8.097, 8.421, 11.582], [7.343, 5.652, 9.46], [4.015, 5.354, 6.436], [6.361, 6.863, 9.015], [9.177, 10.267, 5.988], [2.033, 8.774, 9.706], [5.584, 0.648, 12.012], [8.077, 5.046, 8.157], [3.021, 4.388, 10.374], [4.197, 0.724, 11.173], [6.391, 4.606, 10.253], [9.229, 7.456, 10.974], [0.422, 4.186, 10.478], [10.058, 8.051, 9.745], [4.519, 0.828, 9.581], [1.456, 6.262, 9.23], [1.67, 4.69, 9.556], [4.184, 5.686, 8.045], [3.061, 8.421, 10.898], [8.884, 2.545, 8.269], [4.571, 6.675, 5.648], [6.017, 2.934, 6.411], [1.333, 4.062, 6.652], [6.964, 1.313, 11.531], [10.234, 7.36, 12.307], [4.533, 7.518, 17.173], [3.488, 9.832, 11.509], [9.097, 10.41, 7.628], [0.34, 3.771, 12.062], [2.568, 8.235, 5.667], [3.31, 1.994, 11.608], [8.727, 3.839, 7.296], [6.055, 8.08, 19.572], [7.046, 1.206, 9.908], [7.56, 3.459, 6.207], [8.428, 5.27, 13.591], [10.188, 4.301, 6.659], [6.992, 2.828, 12.03], [1.618, 2.688, 5.818], [0.97, 7.788, 9.02], [8.427, 6.838, 14.185], [9.848, 0.799, 11.683], [4.386, 8.223, 7.744], [10.396, 2.224, 12.177], [6.209, 0.022, 7.663], [9.864, 0.756, 10.065], [0.701, 8.116, 7.485], [10.209, 9.089, 5.467], [8.268, 0.613, 12.178], [3.238, 3.613, 11.782], [6.171, 10.5, 6.033], [0.667, 1.459, 7.923], [8.536, 6.101, 10.46], [4.682, 4.151, 12.27], [4.173, 7.436, 10.261], [5.818, 1.536, 5.572], [7.659, 10.104, 5.457], [1.819, 3.884, 8.174], [4.148, 8.184, 6.122], [5.887, 1.155, 8.773], [1.2, 8.951, 6.181], [4.926, 4.071, 6.019], [9.696, 1.158, 8.513], [5.078, 9.391, 5.532], [9.735, 4.694, 12.801], [6.234, 4.236, 11.824], [1.77, 10.483, 6.193], [5.759, 2.565, 7.982], [1.103, -0.176, 21.732], [3.919, 1.6, 24.95], [-0.082, 8.604, 23.362], [0.342, 5.449, 19.36], [3.699, -0.272, 21.354], [4.847, 8.491, 21.272], [6.584, 6.85, 23.847], [3.354, 8.22, 19.546], [3.921, 5.099, 24.949], [2.775, -0.149, 25.372], [6.432, 6.855, 21.712], [5.218, 6.849, 25.32], [9.384, 0.241, 20.43], [-0.08, 5.102, 23.362], [5.169, 8.603, 23.364], [1.846, 7.124, 17.437], [-0.034, 3.35, 25.317], [7.694, 1.6, 23.558], [7.697, 5.1, 23.557], [8.837, 8.953, 13.32], [3.9, 6.841, 21.738], [0.634, 9.271, 19.422], [1.18, 3.48, 21.715], [2.579, -0.313, 19.606], [6.369, 2.606, 16.681], [7.137, 7.923, 16.338], [8.025, 3.35, 25.37], [-0.13, 5.023, 21.318], [5.166, 1.601, 23.363], [2.777, 6.851, 25.371], [0.705, 6.887, 21.646], [8.48, 5.457, 20.82], [-0.085, 1.599, 23.359], [9.17, 1.599, 24.946], [2.774, 3.351, 25.374], [8.672, 8.102, 20.425], [5.216, 3.349, 25.319], [9.173, 8.599, 24.95], [4.356, 3.602, 14.965], [9.17, 5.099, 24.947], [-0.032, -0.149, 25.319], [2.94, 3.434, 19.031], [1.334, 3.35, 23.846], [2.447, 8.601, 23.56], [7.985, 6.1, 16.181], [5.169, 5.1, 23.362], [0.92, 0.595, 15.378], [6.178, 5.185, 19.737], [6.393, 3.376, 21.753], [8.027, -0.148, 25.374], [3.921, 8.601, 24.948], [6.584, -0.15, 23.848], [4.472, 0.482, 19.212], [-0.078, 8.693, 21.208], [4.753, 5.126, 21.257], [6.562, 1.938, 19.619], [2.444, 1.601, 23.561], [2.448, 5.099, 23.56], [0.292, 1.672, 21.177], [5.217, -0.148, 25.321], [1.333, -0.15, 23.845], [5.864, 1.069, 17.874], [6.276, -0.227, 21.718], [7.696, 8.601, 23.566], [1.335, 6.85, 23.846], [7.686, -0.068, 18.116], [8.026, 6.848, 25.373], [-0.032, 6.852, 25.318], [6.583, 3.35, 23.846], [7.27, 9.724, 14.347], [7.544, 3.616, 20.14], [5.17, 1.313, 21.119], [9.436, -0.146, 18.562], [-0.177, 4.584, 17.893], [1.233, 3.512, 17.7], [2.261, -0.496, 17.441], [1.386, 6.132, 14.283], [4.986, 8.101, 14.365], [10.419, 10.038, 12.487], [2.276, 8.693, 14.8], [6.151, 5.312, 16.415], [8.752, 3.825, 18.256], [5.031, 3.896, 16.492], [9.354, 3.082, 20.861], [6.013, 8.962, 15.418], [4.019, 3.153, 20.737], [1.179, 9.605, 16.08], [1.237, 7.642, 13.615], [8.254, 4.502, 14.986], [10.027, 1.358, 18.061], [2.399, 7.625, 12.16], [10.042, 5.741, 16.586], [5.255, -0.197, 16.389], [3.348, 6.81, 18.208], [3.265, 5.38, 19.722], [7.062, 5.271, 12.718], [10.384, 8.521, 14.664], [10.09, 9.311, 17.105], [1.806, 1.652, 19.773], [3.666, 4.931, 17.428], [1.873, 3.906, 12.637], [7.372, 6.9, 19.927], [4.237, 2.577, 17.818], [8.023, 6.484, 18.305]]}, "run_times": ["melt and quench of 2 cells with the learned potential PET-MAD, 64 runs (176 atoms): 2,081 to 5,469 s each on 4 vCPUs (AMD EPYC, Intel Xeon).", "r²SCAN relaxation, 127 runs (176 atoms): 154 to 815 s each on 16 vCPUs (AMD EPYC, Intel Xeon).", "HSE06 single point, 4 runs (176 atoms): 682 to 804 s each on 16 vCPUs (AMD EPYC, Intel Xeon)."]}